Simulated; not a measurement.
{"property": "binding energies and charge levels of a defect pair", "host": "silicon", "formula": "Si", "space_group": "Fd-3m", "defect": "Sb on a site of Si next to an interstitial O", "symbol": "Sb_Si–O_i", "method": "The defects' values and the gaps are calculated by DFT, and not measured. The main ones are the hybrid HSE06's, with r²SCAN's beside them where those were obtained. The program is the DFT code, a plane-wave PAW code, at 420 eV, with one mean-value k-point in each supercell. In every functional the cell is held at r²SCAN's lattice, and the host's sites and the distances between them are r²SCAN's. At each charge r²SCAN relaxed many starts in the small cell (sites, bonds made or broken, spins and random moves), and the best of those in the main cell. HSE06 then relaxed the best few at the charges that might be stable, with further starts where a carrier might settle on one atom. In the main cell the lowest states' energies add r²SCAN's change from that k-point to a 2×2×2 mesh. Charged cells have Kumagai and Oba's correction (Phys. Rev. B 89, 195205), by our own code, with the static permittivity. Band edges are the perfect crystal's in the same functional, a hybrid's from a coarse mesh plus r²SCAN's change to a fine one, and they aren't shifted to the measured gap. As a check of the size, r²SCAN's lowest structures were relaxed again in the large cell. There is no spin–orbit coupling, dispersion term or vibrational energy. Each run's spin is collinear and fixed. Open shells with no net spin were tried only on dangling bonds in a covalent crystal, or where some moments had turned over by themselves. Holes on separate anions were mostly tried only with parallel spins, so their net spin is undecided.", "known_error": "Against 60 measured levels of pairs, most of them in Si and none a deep one in an oxide, this method's HSE06 missed by 0.09 eV on average and by at most 0.42, so close levels or spins may be in the wrong order, and 14 of the 60 came out metastable or at or beyond a band's edge. Against 18 measured binding energies HSE06 missed by 0.21 eV on average and by at most 0.74, nearly always binding too strongly. Other functionals' values weren't checked against measurements. Levels in wide-gap oxides and nitrides are probably less sure, since they move with the share of exact exchange. The large cell moved about 95% of r²SCAN's levels and bindings by 0.09 eV or less, though it tends to move a layered host's further. Searching 61 defects again, with three times the random moves, found a lower state in HSE06 for 5 of them, by 0.2 to 0.5 eV, and at 7 of 183 stable charges.", "definitions": "The two parts are nearest neighbours of their kinds of site, and an interstitial lies beside its partner or on an atom beside it. A binding energy is the separate parts' energy less the pair's, so it's positive where they attract. At a fixed charge the parts share it in the cheapest way that their counted states allow, which may leave a hole (h⁺) or an electron (e⁻) to the crystal. At a given Fermi level each has its own stable charge, and electrons come and go at that level. A neutral defect is the lowest of its neutral state and its charged ones with their carriers given to the crystal, at the band's edge or self-trapped. Each charge has the lowest sites, shape and spin that were found for it, so a level may join states on unlike sites. Levels are thermodynamic. Stable charges, structures and unlabelled values are HSE06's. A level at or just beyond an edge is of a localised state, and may lie inside the real gap, above all where HSE06's is too narrow. Another functional's values are for the same charges, from its own valence band, and may lie outside its own gap. They're left out where no such state was obtained in it, or its lowest isn't counted. A state isn't counted if a carrier has over 30% of its weight spread on the far half of the atoms, so shallow, hydrogen-like levels are missing, and such a donor or acceptor shows as charged across the gap. Nor is one in which the host breaks down at an extreme charge, by joining its anions with more holes than the parts bring or by further atoms leaving their sites, though most that have a milder charge's shape do count, as do most pairs with v_O at +2. Such states weren't searched in full. A state's energy is its cell's less the perfect cell's, with its electrons exchanged at the valence band's top and no reservoir for its atoms. Its nearest atoms are in Å from its middle. An atom's moment is the spin in its share of the cell, which can be a neighbour's dangling bond's. A small v is a vacancy.", "notes_with_values_in_HSE06_unless_they_name_another_method": [], "band_gap_eV": {"HSE06": 1.14, "r2SCAN": 0.77}, "binding_energies": {"at_fixed_charge": [{"reaction": "Sb_Si(+1) + O_i(0) → Sb_Si–O_i(+1)", "binding_eV": {"HSE06": -0.03, "r2SCAN": -0.03, "r2SCAN_in_the_large_cell": -0.02}}], "by_fermi_level_in_HSE06": [{"fermi_level": "the valence band's top", "reaction": "Sb_Si(+1) + O_i(0) → Sb_Si–O_i(+1)", "binding_eV": {"HSE06": -0.03}}, {"fermi_level": "mid-gap", "reaction": "Sb_Si(+1) + O_i(0) → Sb_Si–O_i(+1)", "binding_eV": {"HSE06": -0.03}}, {"fermi_level": "the conduction band's bottom", "reaction": "Sb_Si(+1) + O_i(0) → Sb_Si–O_i(+1)", "binding_eV": {"HSE06": -0.03}}], "between_neutral_defects_in_HSE06": {"binding_eV": {"HSE06": -0.03}, "with_their_carriers_in_the_crystal": ["Sb_Si–O_i(+1)", "Sb_Si(+1)"]}}, "stable_charges_in_HSE06": [1], "charge_transition_levels": [], "parts_alone": {"Sb_Si": {"stable_charges_in_HSE06": [1], "charge_transition_levels": []}, "O_i": {"stable_charges_in_HSE06": [0], "charge_transition_levels": []}}, "states": [{"method": "HSE06, with r²SCAN's change to the finer mesh in its energy", "charge": 1, "stable_for_fermi_levels_eV": [0.0, 1.14], "net_spin_μB": 0, "structure": "One O lies between the sites, with 2 Si at 1.60 to 1.62 Å. One Sb lies on a 4-fold site of Si, with 4 Si at 2.53 to 2.56 Å and 1 O at 3.26 Å. Those two atoms are 3.26 Å apart. Of the host's other atoms, these have drawn apart: Si–Si from 2.36 to 3.20 Å.", "energy_eV": {"HSE06": -6419.58}, "of_which_Kumagai_Oba_correction_eV": 0.173, "nearest_atoms": ["O -1.12 1.10 -0.42", "Sb 1.12 -1.10 0.42", "Si -0.18 0.20 -1.34", "Si -1.94 1.96 0.67", "Si 2.58 -2.55 -1.06", "Si 2.51 0.46 1.91", "Si -0.44 -2.49 1.91", "Si -3.17 3.20 -0.87", "Si -1.68 -1.16 -2.44", "Si 1.18 1.71 -2.43", "Si -3.13 0.37 1.90", "Si -0.35 3.15 1.89"]}], "search": {"charges_tried": [-1, 0, 1, 2, 3], "r2SCAN_relaxations_in_the_small_cell": 334, "r2SCAN_relaxations_in_the_main_cell": 16, "HSE06_relaxations": 1}, "host_crystal": {"lattice": "relaxed in r²SCAN", "primitive_cell_Å": ["0.0000 2.7221 -2.7221", "-2.7221 -2.7221 0.0000", "0.0000 2.7221 2.7221"], "atoms_Å": ["Si -2.0415 0.6805 -2.0416", "Si -0.6805 2.0416 2.0416"], "static_permittivity_in_r2SCAN_xx_yy_zz": [11.7, 11.7, 11.7], "supercells": {"small": {"atoms": 64, "nearest_image_Å": 10.9}, "main": {"atoms": 216, "nearest_image_Å": 16.3, "matrix": [[-3, -6, -3], [-3, 0, 3], [-3, 0, -3]], "k_point": [0.23, -0.23, -0.25]}, "large": {"atoms": 512, "nearest_image_Å": 21.8}}}, "run_times": ["search of many r²SCAN relaxations, four at a time, in the small cell, 10 runs (64 to 65 atoms): 256 to 1,192 s each on 16 vCPUs (AMD EPYC).", "r²SCAN relaxation, in the main cell, 17 runs: 70 to 540 s each on 8 vCPUs (AMD EPYC, Intel Xeon).", "HSE06 band edges, in the primitive cell (2 atoms): 7 s on 32 vCPUs (AMD EPYC).", "r²SCAN band edges, in the primitive cell, 2 runs (2 atoms): 6 to 14 s each on 32 vCPUs (AMD EPYC).", "HSE06 relaxation, in the main cell, 2 runs: 7 to 8 s each on one H100.", "r²SCAN single point, in the main cell on 2×2×2 k-points, 6 runs: 87 to 294 s each on 16 vCPUs (AMD EPYC).", "r²SCAN single point, in the main cell: 69 s on 8 vCPUs (AMD EPYC).", "r²SCAN relaxation, in the large cell: 113 s on 32 vCPUs (AMD EPYC).", "r²SCAN relaxation, in the large cell: 9 s on one H100."]}